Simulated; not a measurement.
{"material": "amorphous SiO₂/largely crystalline HfO₂ with an oxide layer of 75% Sn and 25% La", "family": "dipole layers between amorphous silica and largely crystalline hafnia", "design": {"dopant": "Sn", "codopant": "La", "share": 25}, "added_cations_1e14_per_cm2": {"La": 1.81, "Sn": 5.44}, "method": "Learned potentials made this structure. NEP89 quenched the two films, and PET-MAD relaxed them, and then, with every mass set to 25 u, melted the middle of the stack at 5000 K, held it at 3200 K for 4.5 ps, cooled it to 1400 K in 9 ps and then to 100 K, and relaxed it. r²SCAN at 500 eV (PAW, Γ point, dipole correction) then relaxed it for up to 12 steps, towards 0.12 eV/Å. Atoms tagged 0 stayed where the potentials put them, and those tagged 2 moved as one body. The undoped stacks' and crystalline oxides' values were calculated beforehand in the DFT code, with the same PAW files. A threshold shift is the vacuum step of a blank, which is the same stack with a layer of HfO₂, less this stack's.", "check_against_measurements": "This method missed its check: for six elements, differences between mean shifts were 0.32 V off, where 0.25 was allowed and predicting no change gives 0.44. That supports a large change's direction, and not its size. The other quantities are unchecked. No measured shift was compared for Sn.", "limits": "There is no silicon channel, gate metal or fixed charge, and the layer was put at the interface by hand. The potentials have no explicit long-range electrostatics. PET-MAD's energies favour large dipoles more than r²SCAN's do, so it probably exaggerates differences between layers. The slab's free faces can set its gap. The melt's height is fixed by an assumed volume for each oxide, which the added thickness mostly repeats.", "note": "This is one small glass. Its step scatters from glass to glass by 0.6 to 1.2 V, depending on the layer, so only the mean of many is a prediction. A state's shares are as the DFT code divides it among the atoms, and another division would give other shares.", "zero_of_the_shifts": "The blank only adds HfO₂ to HfO₂, which should shift nothing, yet its vacuum step lies 0.26 ± 0.05 V from that of the stack with no layer, for an unknown cause. So the zero of these shifts is unsure by about that much, and those from the blank were mostly more negative than the measured ones. This layer's mean shift is negative from the blank and positive from the stack with no layer, so the calculation doesn't show which way it moves a threshold.", "threshold_shift_of_all_cells_V": {"mean": -0.218, "standard_error": 0.074, "cells": 124, "mean_from_the_stack_with_no_layer": 0.048}, "r2SCAN": {"vacuum_step_hafnia_less_silica_eV": -1.202, "slab_gap_eV": 2.924, "highest_filled_state_shares": {"O": 0.94, "Si": 0.0, "Hf": 0.05, "Sn": 0.0, "La": 0.01}, "lowest_empty_state_shares": {"O": 0.57, "Si": 0.03, "Hf": 0.05, "Sn": 0.34, "La": 0.01}, "threshold_shift_V": -0.167, "largest_force_left_eV_per_angstrom": 3.903, "dopants": {"La": {"effective_coordination_number": 6.51, "oxygen_bond_angstrom": 2.472, "share_of_its_oxygens_on_Si": 0.21, "share_of_its_oxygens_on_Hf": 0.79}, "Sn": {"effective_coordination_number": 4.47, "oxygen_bond_angstrom": 2.04, "share_of_its_oxygens_on_Si": 0.64, "share_of_its_oxygens_on_Hf": 0.32}}, "Si_O_Si_bridges": 38, "oxygens_on_one_Si": 20, "O_O_bonds": 1}, "structure_from_the_learned_potentials": {"cell_angstrom": [10.5, 10.5, 29.0], "elements": "O O Si O O O O Si Si O O Si O O O Si O O Si Si Si O O Si O O O Si O O Si Si O O O O O Si Si O O O Si Si O O Si O O Si O O O O O O O O O Si O Si Si O O O O Si Si O O Si Hf O O O Hf Hf O O O Hf O Hf O Hf Hf O O Hf Hf O O O O Hf O O O O Hf Hf O Hf Hf O O O O O O O O O Hf Hf Hf Hf O O O O O Hf O O Hf O O O O Hf O O O Hf Hf O O O Hf O O O O O O O O Sn Sn O O O La O O O O La Sn O Sn Sn O Sn O", "tags": "10001011101011000110110111110011001110110101000100010101111001010000100011221212111121222222212221121212211211221112122212211111111212221122122111111111111111111111111", "positions_angstrom": [[1.883, 1.142, 10.337], [0.514, 7.755, 7.814], [7.578, 5.099, 5.852], [5.448, 2.96, 7.207], [5.833, 9.762, 12.35], [6.96, 9.418, 5.635], [7.618, 10.352, 15.737], [1.095, 2.106, 11.394], [2.957, 0.358, 9.399], [1.35, 4.02, 5.268], [1.791, 2.442, 12.798], [0.034, 3.964, 6.252], [5.932, 4.063, 19.033], [3.406, 0.07, 12.889], [3.249, 5.728, 5.498], [6.077, 6.374, 8.106], [7.47, 6.648, 5.279], [9.959, 5.736, 9.648], [4.794, 2.944, 16.466], [3.808, 7.034, 6.262], [6.556, 2.388, 11.158], [10.179, 1.331, 11.639], [5.039, 7.69, 5.434], [0.84, 0.62, 16.111], [3.496, 7.518, 14.722], [8.199, 10.378, 10.375], [7.281, 2.15, 9.688], [5.266, 4.868, 10.484], [6.71, 7.757, 7.539], [0.316, 5.029, 7.444], [7.88, 0.788, 9.036], [4.597, 0.11, 11.779], [4.504, 6.445, 7.636], [2.979, 3.756, 7.339], [0.375, 8.294, 10.982], [3.997, 10.076, 10.361], [0.681, 3.478, 10.581], [4.164, 3.02, 8.164], [10.418, 4.854, 10.99], [0.376, 5.754, 20.147], [4.05, 3.232, 5.016], [1.843, 6.528, 9.484], [5.555, 2.891, 5.6], [8.76, 0.647, 11.774], [9.461, 0.794, 8.446], [3.743, 1.508, 8.572], [9.966, 0.881, 6.917], [2.749, 7.492, 18.277], [0.534, 10.145, 6.604], [2.902, 4.169, 5.748], [2.411, 9.718, 8.344], [6.086, 6.057, 9.683], [6.595, 4.036, 5.088], [6.341, 3.97, 11.325], [0.008, 2.388, 6.64], [8.732, 9.906, 12.782], [8.1, 2.766, 14.706], [4.03, 5.392, 11.297], [2.764, 7.677, 11.941], [0.559, 6.25, 8.455], [9.084, 4.483, 5.687], [6.858, 6.563, 14.397], [1.488, 8.949, 7.258], [4.602, 3.847, 9.431], [8.576, 0.774, 6.107], [6.12, 1.372, 5.425], [6.996, 5.216, 7.388], [7.029, 0.372, 6.361], [1.533, 7.15, 11.021], [2.605, 8.134, 6.372], [6.599, 0.377, 7.986], [6.583, 7.89, 5.915], [1.868, 1.985, 18.454], [8.37, 3.108, 17.952], [6.52, 5.545, 23.976], [1.6, 0.297, 22.17], [6.736, 2.133, 18.91], [2.712, 9.044, 22.452], [5.677, 0.472, 18.421], [9.377, 3.795, 21.972], [5.169, 6.777, 18.087], [4.103, 3.663, 19.799], [5.158, 1.618, 11.416], [9.781, 4.048, 19.703], [4.077, 2.047, 23.941], [4.359, 0.227, 19.874], [0.125, 0.293, 23.558], [4.13, 0.297, 21.976], [9.326, 2.046, 23.932], [2.714, 2.046, 22.461], [7.961, 5.544, 22.449], [9.324, 5.549, 23.928], [6.521, 9.04, 23.977], [5.247, 4.512, 16.298], [1.268, 2.045, 23.984], [5.376, 0.291, 23.561], [4.128, 3.794, 21.977], [0.925, 5.836, 11.818], [3.926, 2.426, 15.194], [6.847, 3.792, 22.17], [4.142, 7.38, 19.759], [5.375, 7.292, 23.555], [9.985, 0.962, 15.389], [5.375, 3.793, 23.562], [7.963, 2.044, 22.454], [8.318, 5.462, 20.209], [3.422, 5.541, 20.309], [1.598, 3.795, 22.171], [0.556, 0.198, 17.687], [8.231, 9.089, 20.322], [9.375, 7.293, 21.965], [6.848, 0.293, 22.167], [0.251, 7.593, 18.182], [0.442, 4.221, 14.702], [8.295, 1.641, 16.31], [0.123, 3.794, 23.56], [1.581, 9.106, 18.679], [2.711, 5.546, 22.455], [1.267, 5.547, 23.978], [9.379, 0.298, 21.97], [5.394, 8.922, 19.833], [4.126, 7.292, 21.971], [6.52, 2.041, 23.981], [1.311, 5.786, 18.218], [6.251, 2.241, 16.701], [2.878, 9.008, 20.35], [9.4, 0.36, 19.82], [1.798, 9.97, 15.473], [8.011, 5.49, 14.799], [7.638, 1.745, 12.199], [2.878, 1.949, 20.308], [0.122, 7.294, 23.552], [0.13, 2.046, 19.569], [1.594, 7.295, 22.16], [4.078, 9.042, 23.927], [7.961, 9.043, 22.447], [6.97, 9.678, 14.023], [5.268, 9.683, 15.186], [6.845, 7.294, 22.159], [1.269, 9.041, 23.977], [9.405, 7.367, 19.762], [9.327, 9.045, 23.922], [4.076, 5.547, 23.932], [1.893, 3.924, 18.942], [8.101, 7.337, 18.235], [0.207, 9.292, 20.061], [5.333, 2.012, 20.371], [3.902, 2.758, 17.855], [5.781, 6.206, 13.27], [3.456, 9.532, 14.544], [9.18, 4.138, 13.93], [2.489, 5.373, 16.651], [1.597, 2.08, 16.319], [10.029, 4.946, 17.888], [6.685, 9.044, 17.732], [2.938, 0.178, 18.404], [8.246, 0.517, 18.194], [7.678, 7.873, 13.902], [3.323, 4.892, 14.176], [7.363, 5.28, 17.54], [8.877, 8.082, 11.409], [6.135, 6.955, 15.804], [3.805, 6.328, 12.992], [2.208, 3.33, 14.596], [8.153, 2.001, 20.392], [4.211, 6.238, 16.328], [9.171, 4.546, 11.986]]}, "structure_after_r2SCAN": {"cell_angstrom": [10.5, 10.5, 29.0], "elements": "O O Si O O O O Si Si O O Si O O O Si O O Si Si Si O O Si O O O Si O O Si Si O O O O O Si Si O O O Si Si O O Si O O Si O O O O O O O O O Si O Si Si O O O O Si Si O O Si Hf O O O Hf Hf O O O Hf O Hf O Hf Hf O O Hf Hf O O O O Hf O O O O Hf Hf O Hf Hf O O O O O O O O O Hf Hf Hf Hf O O O O O Hf O O Hf O O O O Hf O O O Hf Hf O O O Hf O O O O O O O O Sn Sn O O O La O O O O La Sn O Sn Sn O Sn O", "tags": "10001011101011000110110111110011001110110101000100010101111001010000100011221212111121222222212221121212211211221112122212211111111212221122122111111111111111111111111", "positions_angstrom": [[1.907, 1.082, 10.364], [0.514, 7.755, 7.814], [7.578, 5.099, 5.852], [5.448, 2.96, 7.207], [5.909, 9.654, 12.064], [6.96, 9.418, 5.635], [7.36, 10.183, 15.52], [1.103, 2.039, 11.416], [2.97, 0.35, 9.378], [1.35, 4.02, 5.268], [1.772, 2.4, 12.821], [0.034, 3.964, 6.252], [5.948, 3.418, 18.935], [3.494, 0.003, 12.736], [3.249, 5.728, 5.498], [6.077, 6.374, 8.106], [7.47, 6.648, 5.279], [9.997, 5.716, 9.667], [4.717, 2.552, 16.38], [3.808, 7.034, 6.262], [6.584, 2.374, 11.126], [10.187, 1.253, 11.664], [5.039, 7.69, 5.434], [0.789, 0.14, 15.77], [3.241, 7.152, 14.674], [8.214, 10.355, 10.334], [7.33, 2.167, 9.669], [5.278, 4.839, 10.484], [6.71, 7.757, 7.539], [0.316, 5.029, 7.444], [7.886, 0.791, 9.022], [4.67, 0.054, 11.622], [4.504, 6.445, 7.636], [2.979, 3.756, 7.339], [0.398, 8.249, 11.026], [4.05, 10.015, 10.228], [0.694, 3.406, 10.58], [4.164, 3.02, 8.164], [10.473, 4.797, 10.982], [-0.1, 5.024, 19.765], [4.05, 3.232, 5.016], [1.851, 6.546, 9.487], [5.555, 2.891, 5.6], [8.76, 0.574, 11.757], [9.461, 0.794, 8.446], [3.743, 1.508, 8.572], [9.966, 0.881, 6.917], [2.89, 6.952, 17.795], [0.534, 10.145, 6.604], [2.902, 4.169, 5.748], [2.411, 9.718, 8.344], [6.05, 6.059, 9.69], [6.595, 4.036, 5.088], [6.349, 3.953, 11.35], [0.008, 2.388, 6.64], [8.716, 9.771, 12.697], [8.157, 2.521, 14.659], [3.935, 5.216, 11.238], [2.788, 7.614, 12.027], [0.559, 6.25, 8.455], [9.084, 4.483, 5.687], [6.73, 6.326, 14.313], [1.488, 8.949, 7.258], [4.687, 3.814, 9.406], [8.576, 0.774, 6.107], [6.12, 1.372, 5.425], [6.996, 5.216, 7.388], [7.029, 0.372, 6.361], [1.56, 7.123, 11.036], [2.605, 8.134, 6.372], [6.599, 0.377, 7.986], [6.583, 7.89, 5.915], [1.71, 1.314, 18.238], [8.626, 2.671, 17.803], [6.301, 4.909, 23.723], [1.382, -0.339, 21.917], [6.648, 1.469, 18.652], [2.493, 8.408, 22.199], [5.484, -0.069, 18.097], [9.159, 3.159, 21.719], [5.148, 6.029, 18.046], [4.188, 3.012, 19.668], [5.189, 1.586, 11.327], [9.546, 2.931, 19.578], [3.859, 1.411, 23.688], [4.238, -0.39, 19.622], [-0.093, -0.343, 23.304], [3.912, -0.338, 21.723], [9.108, 1.41, 23.679], [2.496, 1.41, 22.208], [7.743, 4.908, 22.195], [9.106, 4.913, 23.675], [6.303, 8.404, 23.724], [5.075, 4.138, 16.264], [1.05, 1.409, 23.731], [5.158, -0.345, 23.308], [3.91, 3.158, 21.724], [1.004, 5.768, 11.816], [3.846, 2.083, 15.118], [6.629, 3.156, 21.916], [4.12, 6.813, 19.541], [5.156, 6.656, 23.302], [9.904, 0.488, 15.11], [5.157, 3.157, 23.309], [7.745, 1.408, 22.201], [7.936, 5.01, 20.076], [2.95, 4.878, 19.765], [1.38, 3.159, 21.918], [0.52, -0.428, 17.306], [7.996, 8.436, 20.082], [9.157, 6.657, 21.712], [6.629, -0.343, 21.914], [0.369, 6.806, 18.031], [0.347, 4.034, 14.747], [8.345, 1.27, 16.108], [-0.096, 3.158, 23.307], [1.464, 8.468, 18.338], [2.493, 4.91, 22.202], [1.049, 4.911, 23.725], [9.161, -0.338, 21.716], [5.266, 8.368, 19.56], [3.907, 6.656, 21.718], [6.302, 1.405, 23.728], [1.608, 5.146, 18.313], [6.235, 1.973, 16.625], [2.68, 8.292, 20.046], [9.185, -0.417, 19.644], [1.732, 9.572, 15.036], [7.814, 5.18, 14.694], [7.652, 1.694, 12.163], [2.782, 1.449, 20.055], [-0.096, 6.658, 23.299], [0.094, 1.069, 19.525], [1.376, 6.659, 21.907], [3.86, 8.406, 23.674], [7.743, 8.407, 22.194], [6.903, 9.405, 13.806], [5.155, 9.154, 14.802], [6.627, 6.658, 21.906], [1.051, 8.405, 23.724], [9.086, 6.726, 19.444], [9.108, 8.409, 23.669], [3.858, 4.911, 23.679], [1.089, 3.149, 18.58], [8.015, 6.885, 17.799], [0.013, 8.608, 19.665], [5.294, 1.333, 20.155], [3.773, 2.298, 17.762], [5.691, 6.17, 13.099], [3.346, 9.106, 14.097], [9.133, 3.96, 13.856], [2.37, 4.546, 16.567], [1.483, 1.6, 16.132], [9.802, 4.745, 18.508], [6.518, 8.549, 17.329], [2.842, -0.44, 18.183], [8.121, 0.025, 17.961], [7.628, 7.624, 13.948], [3.377, 4.644, 14.256], [7.102, 4.796, 17.416], [8.888, 8.044, 11.245], [5.908, 6.576, 15.702], [3.705, 6.045, 12.96], [2.137, 3.114, 14.702], [8.105, 1.484, 20.125], [3.962, 5.828, 16.176], [9.212, 4.522, 11.969]]}, "run_times": ["melt and quench of 2 cells with the learned potential PET-MAD, 64 runs (167 atoms): 2,199 to 6,487 s each on 4 vCPUs (AMD EPYC, Intel Xeon).", "r²SCAN relaxation, 127 runs (167 atoms): 126 to 1,233 s each on 16 vCPUs (AMD EPYC, Intel Xeon).", "HSE06 single point, 4 runs (167 atoms): 661 to 1,401 s each on 16 vCPUs (AMD EPYC, Intel Xeon)."]}